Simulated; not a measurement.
{"formula": "AgZnNi2F8", "space_group": "C2/m", "property": "lattice thermal conductivity", "of": {"temperature_K": 600}, "method": {"name": "the phonons' Boltzmann equation with three-phonon, four-phonon and isotope scattering but none by spins, and wave-like tunnelling between branches, on forces from r²SCAN+U", "program": "The DFT code, phono3py 4.13 and FourPhonon 1.3, with our own scripts for the force constants", "known_error": "In our test of r²SCAN near 300 K on 7 crystals with such strongly damped phonons, it was typically a factor of 1.4 from the measured value, and mostly too low. None of those was a metal or a magnet, or held hydrogen."}, "notes": ["The crystal is taken as perfectly ordered, and any mixing of its elements on one kind of site, as in a solid solution, would usually lower the conductivity, and greatly if their masses differ widely.", "The conductivity is a mean over directions, for the perfect lattice as it is at 0 K, whether or not that survives to this temperature.", "The force constants were fitted to the forces in 58 randomly displaced supercells, with Born charges found by perturbation theory with PBEsol+U, on the crystal as relaxed in that, with a U of 5 eV on Ag and 6.2 eV on Ni.", "The forces are those of the antiferromagnetic state that was calculated, at 0 K. Heat that the spins carry is left out, and so is their scattering of phonons. That scattering would lower the lattice's part, above all where the spins are disordered. In our test at 300 K, MnF₂, MnO and MnTe, and NiO and Fe₂O₃ with a U, came out at 0.7 to 1.4 times their measured conductivities, but Cr₂O₃ at 3.4 times.", "The strongest bonds set the cubic forces' share, which says little of a loosely held atom.", "The carriers' medians are weighted by the heat that each mode carries, and that of the free path needn't be the product of the other two. These medians follow whichever modes still carry the heat, so more scattering can raise them.", "Branches are counted from the lowest at each wavevector.", "The phonons' mesh has 686 wavevectors, and a listed mode's share of the heat is that of all its equivalent wavevectors together. The modes nearest Γ also stand for the longer waves that the mesh misses, so their shares, and those of the lowest frequencies, depend on the mesh. The four-phonon rates are sampled at random, so the lifetime and share of a mode that is scattered mostly that way can be far off.", "Tunnelling between branches is in the conductivity, and is left out of the shares of the heat and of the medians.", "An element's sites are numbered in the order in which the structure lists them.", "The heat capacity and the diffusivity too are the vibrations' alone.", "Wavevectors q are in the reciprocal axes of the conventional cell.", "The remaining notes are on the crystal's structure and ground state.", "r²SCAN+U can choose the wrong magnetic order, or give one to a crystal that really has none."], "caution": "Some of these results are doubtful; see the notes after them.", "structure": {"cell": {"a": 6.753, "b": 6.711, "c": 6.414, "beta": 92.6}, "sites": [["Ag", "2a", 0, 0, 0], ["Zn", "2c", 0, 0, 0.5], ["Ni", "4i", 0.498, 0, 0.2582], ["F", "4g", 0, 0.3171, 0], ["F", "4h", 0, 0.3054, 0.5], ["F", "4i", 0.2022, 0, 0.2612], ["F", "4i", 0.2131, 0, 0.7174]], "relaxed_in": "r²SCAN+U (U = 2.4 eV on Ni)", "starting_structure": "a calculated one from the Alexandria database"}, "values": {"conductivity_W_per_m_K": 2.4, "conductivity_by_axis_W_per_m_K": {"a": 2.3, "b": 2.2, "c": 2.7}, "principal_conductivities_W_per_m_K": [2.1, 2.2, 2.9], "isotopically_pure_conductivity_W_per_m_K": 2.4, "conductivity_in_100_nm_grains_W_per_m_K": 2.2, "conductivity_by_axis_within_one_100_nm_grain_W_per_m_K": {"a": 2.1, "b": 2.0, "c": 2.5}, "frequency_below_which_heat_is_carried_in_100_nm_grains_cm-1": {"50%": 79, "90%": 220}, "percent_of_heat_by_the_lowest_three_branches_in_100_nm_grains": 54, "lattice_thermal_diffusivity_mm2_per_s": 0.73, "isochoric_heat_capacity_MJ_per_m3_K": 3.29, "heat_carriers": {"median_free_path_nm": 4.2, "median_speed_km_per_s": 2.4, "median_lifetime_ps": 1.6, "percent_of_heat_capacity_that_carries_half_the_heat": 2.4}, "frequency_below_which_heat_is_carried_cm-1": {"50%": 73, "90%": 211}, "percent_of_heat_by_frequency_cm-1": {"0 to 50": 31, "50 to 100": 34, "100 to 150": 15, "150 to 200": 8, "200 to 250": 5, "250 to 300": 2, "over 300": 4}, "percent_of_heat_by_branch": {"1": 26, "2": 23, "3": 8, "4": 8, "5": 4, "6": 4, "7 to 36": 27}, "modes_that_carry_the_most_heat": [{"branch": 2, "at": "q = (1/7, 0, 0)", "equivalent_wavevectors": 2, "frequency_cm-1": 20, "speed_km_per_s": 2.8, "lifetime_ps": 27, "percent_of_heat": 1.9}, {"branch": 2, "at": "q = (0, 0, 1/7)", "equivalent_wavevectors": 2, "frequency_cm-1": 21, "speed_km_per_s": 2.9, "lifetime_ps": 23, "percent_of_heat": 1.8}, {"branch": 3, "at": "q = (0, 0, 1/7)", "equivalent_wavevectors": 2, "frequency_cm-1": 44, "speed_km_per_s": 5.8, "lifetime_ps": 4.4, "percent_of_heat": 1.4}, {"branch": 1, "at": "q = (1/7, 1/7, 0)", "equivalent_wavevectors": 4, "frequency_cm-1": 24, "speed_km_per_s": 2.6, "lifetime_ps": 13, "percent_of_heat": 1.4}, {"branch": 1, "at": "q = (0, 1/7, 1/7)", "equivalent_wavevectors": 4, "frequency_cm-1": 23, "speed_km_per_s": 2.7, "lifetime_ps": 9.3, "percent_of_heat": 1.1}, {"branch": 2, "at": "q = (0, 1/7, 0)", "equivalent_wavevectors": 2, "frequency_cm-1": 15, "speed_km_per_s": 2.2, "lifetime_ps": 21, "percent_of_heat": 0.9}, {"branch": 2, "at": "q = (0, 1/7, 1/7)", "equivalent_wavevectors": 4, "frequency_cm-1": 31, "speed_km_per_s": 3.0, "lifetime_ps": 6.2, "percent_of_heat": 0.9}, {"branch": 4, "at": "q = (1/7, 1/7, −1/7)", "equivalent_wavevectors": 4, "frequency_cm-1": 63, "speed_km_per_s": 5.1, "lifetime_ps": 2.3, "percent_of_heat": 0.8}], "heat_capacity_weighted_anharmonic_linewidth_percent_of_frequency": 8.0, "cubic_forces_at_classical_thermal_displacements_percent_of_harmonic": 30, "four_phonon_percent_of_heat_carrying_phonons_scattering": 21, "tunnelling_percent_of_conductivity": 29}, "ground_state": {"method": "r²SCAN+U", "program": "dft", "energy_above_hull_meV_per_atom": 36, "magnetic_order": "antiferromagnetic", "kind_of_order_is_decided_in_this_method": false}, "notes_on_the_results": {"notes": ["The direction of the lowest principal value lies 29° from a.", "The conductivity would be 22% higher without four-phonon scattering, and 1% lower in the relaxation-time approximation.", "Our own correction for the longest sound waves, which phono3py's mesh samples poorly, gives 6% of the conductivity.", "The grains' walls are taken to scatter every phonon. The conductivity in grains includes 0.70 W/(m K) of tunnelling, which was calculated again with the walls' scattering added to the modes' widths. The values by axis within one grain include tunnelling.", "Tunnelling isn't calculated again for the mean values without four-phonon scattering and with one isotope of each element, but is held at 0.70 W/(m K).", "By the fitted force constants, the lowest optical mode at Γ is 42 cm⁻¹, with 100% of its kinetic energy on F (35% on F4 and 22% on F1); and the lowest mode of the waves that double the cell, at the zone-boundary point q = (1, 0, 0), is 60 cm⁻¹, moving the atoms mostly along a, with 67% of its kinetic energy on Ag and 24% on F. A mode can be low because its atoms are heavy, so these shares needn't show which atom is held most loosely.", "At 600 K its phonons are strongly damped. Heat then also shifts their frequencies, which is left out, and can change the value by a third or more.", "A separate calculation of its harmonic spectrum, by frozen waves, found no imaginary mode at its own wavevectors.", "The remaining notes are on the crystal's structure and ground state.", "The magnetic order is undecided, since the lowest states are too close to rank with confidence.", "The gap depends on the order: in r²SCAN+U and on the same k-points, another state, with a net moment of 3.0 μB per formula unit, has a gap that is 0.07 eV narrower.", "The crystal has moments on Ag, which has no U, and in our tests on such compounds the gap in r²SCAN+U was typically a third of HSE06's."]}, "run_times": {"this_property": ["Drawing of randomly displaced supercells: 2 s on 4 vCPUs (AMD EPYC).", "r²SCAN+U single point, 62 runs (spin-polarised): from 54 s (72 atoms, 12 k-points) to 4.1 min (120 atoms, 18 k-points) on 16 vCPUs (AMD EPYC), summing to 1.7 h.", "PBEsol+U single point, 4 runs (24 atoms, spin-polarised): from 12 s (16 k-points, light settings) to 23 s (32 k-points) on 4 vCPUs (AMD EPYC), summing to 66 s.", "PBEsol+U single point (24 atoms, 128 k-points, spin-polarised): 12 s on 16 vCPUs (AMD EPYC).", "PBEsol+U search for the lowest filling of the orbitals, 2 runs (24 atoms, 9 k-points, spin-polarised, light settings): 7 to 15 s each on 4 vCPUs (AMD EPYC).", "PBEsol+U relaxation (24 atoms, 32 k-points, spin-polarised, 7 steps): 20 s on 16 vCPUs (AMD EPYC).", "PBEsol+U single point with band energies, 2 runs (24 atoms, 128 k-points, spin-polarised): 23 s (bands at 78 k-points) and 25 s (bands at 61 k-points) on 16 vCPUs (AMD EPYC).", "PBEsol+U DFPT permittivity and Born charges with their ground state (24 atoms, 96 k-points, further k-points of its own for the field's response, spin-polarised): 2.1 min on 16 vCPUs (AMD EPYC).", "phono3py and FourPhonon, phonon Boltzmann transport with three-phonon scattering and randomly sampled four-phonon processes, after a fit of force constants to given forces (12 atoms, 686 three-phonon q-points): 6.3 min on 16 vCPUs (AMD EPYC).", "Together these used 29 vCPU-hours."]}}